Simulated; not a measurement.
{"formula": "Cs2S2O8", "space_group": "P2_1/c", "property": "elastic stiffness", "method": {"name": "r²SCAN, from the stresses under strains of about 1% with the atoms relaxed, at 0 K", "program": "dft", "known_error": "In our tests of r²SCAN on semiconductors and insulators without moments, the bulk modulus was typically 6% from the measured one (167 crystals), and the shear modulus 4%, mostly too high (57)."}, "notes": ["The constants are the independent ones, in Voigt's notation, with x along a and y in the plane of a and b.", "The first three moduli are a polycrystal's, as Hill's means of Reuss's and Voigt's bounds, and they give the sound speeds and the Debye temperature. The hydrostatic bulk modulus is a single crystal's, in the limit of zero pressure. The minimum conductivity is Cahill's estimate of what vibrations alone would carry in the same solid fully disordered, at high temperature, and isn't the crystal's.", "An elastically stable crystal can still have unstable vibrations.", "The remaining notes are on the crystal's structure and ground state.", "The gap in r²SCAN is typically 20 to 30% too narrow, by our tests."], "caution": "The crystal's structure or ground state is in some doubt; see the notes after the results.", "structure": {"cell": {"a": 6.466, "b": 8.428, "c": 9.923, "beta": 125.42}, "sites": [["Cs", "4e", 0.0871, 0.1232, 0.354], ["S", "4e", 0.4256, 0.6353, 0.6343], ["O", "4e", 0.2536, 0.5766, 0.6707], ["O", "4e", 0.3097, 0.1448, 0.7264], ["O", "4e", 0.3374, 0.7286, 0.025], ["O", "4e", 0.4117, 0.0184, 0.0231]], "relaxed_in": "r²SCAN", "starting_structure": "a calculated one from the Materials Project"}, "values": {"bulk_modulus_GPa": 17.3, "shear_modulus_GPa": 8.1, "young_modulus_GPa": 21.0, "poisson_ratio": 0.3, "elastically_stable": true, "elastic_constants_GPa": {"C11": 30.2, "C12": 14.3, "C13": 16.0, "C22": 18.8, "C23": 10.6, "C33": 36.1, "C44": 5.3, "C55": 9.7, "C66": 14.7, "C15": -2.7, "C25": -1.8, "C35": -3.4, "C46": -0.1}, "density_g_per_cm3": 3.45, "hydrostatic_bulk_modulus_GPa": 16.0, "bulk_modulus_bounds_GPa": [16.0, 18.5], "shear_modulus_bounds_GPa": [7.3, 8.9], "universal_anisotropy_index": 1.3, "bulk_over_shear_modulus": 2.13, "young_moduli_along_x_y_z_GPa": [17.2, 11.7, 26.5], "linear_compressibilities_along_x_y_z_per_TPa": [7.81, 41.0, 13.6], "longitudinal_sound_speed_km_per_s": 2.85, "transverse_sound_speed_km_per_s": 1.53, "mean_sound_speed_km_per_s": 1.71, "debye_temperature_K": 193, "minimum_lattice_thermal_conductivity_W_per_m_K": 0.47}, "measured": ["Measured: density 3.47 g/cm³ (monoclinic)."], "ground_state": {"method": "r²SCAN", "program": "dft", "energy_above_hull_meV_per_atom": 66, "magnetic_order": "none"}, "notes_on_the_results": {"notes": ["The remaining notes are on the crystal's structure and ground state.", "Learned potentials relaxed some other structures of this formula and put them higher, and DFT didn't calculate them, so one may still be lower."]}, "run_times": {"this_property": ["r²SCAN relaxation in a fixed cell for the elastic constants, 9 runs (24 atoms, 54 k-points): from 20 s (5 steps) to 39 s (8 steps) on 16 vCPUs (AMD EPYC), summing to 4.5 min."]}}